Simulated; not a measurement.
{"formula": "Ba2ZrWO6", "space_group": "I4/mmm", "property": "electric field gradients and quadrupole couplings", "method": {"name": "r²SCAN+U (U = 3 eV on W)", "program": "dft", "known_error": "In our tests on 74 crystals, none a known magnet or with a U, 83 quadrupole couplings lay typically 10% from the measured ones, but small ones can be far off, and in four salts with nearly degenerate d orbitals Fe's Mössbauer splittings were mostly 1.6 to 3 times too large."}, "notes": ["The gradients are for atoms at rest. Vzz is the tensor's principal value of largest size. A coupling is the size of eQVzz/h, for the isotope's tabulated quadrupole moment Q (Stone, IAEA, INDC(NDS)-0833, 2021). A site's number counts its element's sites in the structure's order.", "Spin–orbit coupling is left out, which can move the gradients at and beside W. In our tests it moved some heavy elements' by next to nothing, and Bi's in Bi₂Se₃ by over half.", "We haven't compared a gradient at W with measurement, so the known error doesn't cover it.", "The gradients are those of the magnetic state, whose order, uneven filling of the orbitals or slight distortion can give a site a gradient or an asymmetry that the structure's symmetry forbids. Where it makes a site's atoms differ, the largest is given. An NQR line leaves out the hyperfine field of that order, which would split it.", "The remaining notes are on the crystal's structure and ground state.", "The gap in r²SCAN+U may be too narrow, but a U on Mo or W can also open a gap in a crystal that is really a metal.", "The magnetic orders were compared without spin–orbit coupling, which is strong on W, and can change which is lowest.", "r²SCAN+U can choose the wrong magnetic order, or give one to a crystal that really has none."], "caution": "The crystal's structure or ground state is in some doubt; see the notes after the results.", "structure": {"cell": {"a": 5.829, "c": 8.402}, "sites": [["Ba", "4d", 0, 0.5, 0.25], ["Zr", "2a", 0, 0, 0], ["W", "2b", 0, 0, 0.5], ["O", "4e", 0, 0, 0.249], ["O", "8h", 0.2551, 0.2551, 0]], "relaxed_in": "r²SCAN+U (U = 3 eV on W)", "starting_structure": "a calculated one from the Alexandria database"}, "values": {"sites": {"Ba": {"Vzz_1e21_V_per_m2": 2.15, "asymmetry": 0.0, "isotope": "137Ba", "quadrupole_coupling_size_MHz": 12.3, "highest_NQR_line_MHz": 6.13}, "Zr": {"Vzz_1e21_V_per_m2": -2.77, "asymmetry": 0.0, "isotope": "91Zr", "quadrupole_coupling_size_MHz": 11.8, "highest_NQR_line_MHz": 3.53}, "W": {"Vzz_1e21_V_per_m2": -16.2, "asymmetry": 0.0}, "O1": {"Vzz_1e21_V_per_m2": 2.98, "asymmetry": 0.0, "Vzz_axis": "along c (along its bonds to W and Zr)", "isotope": "17O", "quadrupole_coupling_size_MHz": 1.85, "highest_NQR_line_MHz": 0.554}, "O2": {"Vzz_1e21_V_per_m2": -2.51, "asymmetry": 0.65, "Vzz_axis": "along c", "isotope": "17O", "quadrupole_coupling_size_MHz": 1.55, "highest_NQR_line_MHz": 0.435}}}, "ground_state": {"method": "r²SCAN+U", "program": "dft", "energy_above_hull_meV_per_atom": 32, "magnetic_order": "antiferromagnetic"}, "notes_on_the_results": {"notes": ["By Löwdin's projections, O1's p orbital along the axis of Vzz holds 1.61 electrons, and the two across it 1.70 each on average; O2's p orbital along the axis of Vzz holds 1.71 electrons, and the two across it 1.64 each on average. These counts move charge from anions to cations, so they compare only between sites with like neighbours, and to about 0.03 electron. In our tests an imbalance of under 0.2 electron followed the gradient poorly.", "The remaining notes are on the crystal's structure and ground state.", "The lowest calculated mixture of competing phases rests on the fitted energy of W, with which that metal's compounds are usually off by 0.1 eV for each of its atoms, and seldom by over 0.3. Alloys and other metal-rich compounds of W are left out in r²SCAN+U, and one of them might lower the mixture.", "The electrons with a U may settle in several states, and this is the lowest that a search found in this cell."]}, "run_times": {"this_property": ["r²SCAN+U single point with electric field gradients (20 atoms, 150 k-points, spin-polarised): 34 s on 16 vCPUs (AMD EPYC).", "r²SCAN+U single point (20 atoms, 150 k-points, spin-polarised): 40 s on 16 vCPUs (AMD EPYC).", "Together these used 20 vCPU-minutes."]}}